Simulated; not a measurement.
{"formula": "Co4Ni15Zn", "space_group": "P4/mmm", "property": "Bader charges", "method": {"name": "r²SCAN, with Bader's analysis of the density", "program": "our DFT code", "known_error": "In our tests on over 100 crystals, our DFT code's and VASP's mean charges of an element differed by 0.01 e in the median, and by about 0.3 e at most, in perchlorates, where our DFT code's match a calculation with all the electrons."}, "notes": ["A Bader charge is not an oxidation state: in a salt it's usually smaller, and in an alloy it also counts how the atoms share the space.", "Our own script averages the atoms' charges, and gives any maximum of the density on a bond between two like atoms of a non-metal or metalloid to those atoms.", "Electrons between the atoms, as in an electride, count as an atom's unless the density has a maximum there.", "The remaining notes are on the crystal's structure and ground state.", "r²SCAN puts the magnetic metals Cr, Fe and Co too low in energy beside many of their compounds, so one that has been made can seem unstable, most of all where that element is among its competing phases.", "r²SCAN can give a metal moments that are too large, or that the real one lacks, and can choose the wrong order."], "values": {"mean_charges_e": {"Co": 0.22, "Ni": -0.08, "Zn": 0.3}, "mean_basin_volumes_Å3": {"Co": 10.3, "Ni": 10.8, "Zn": 10.4}}, "structure": {"cell": {"a": 3.49, "c": 17.563}, "sites": [["Co", "2g", 0, 0, 0.2002], ["Co", "2g", 0, 0, 0.401], ["Ni", "1c", 0.5, 0.5, 0], ["Ni", "2e", 0, 0.5, 0.5], ["Ni", "2h", 0.5, 0.5, 0.2016], ["Ni", "2h", 0.5, 0.5, 0.4], ["Ni", "4i", 0, 0.5, 0.1027], ["Ni", "4i", 0, 0.5, 0.3011], ["Zn", "1a", 0, 0, 0]], "relaxed_in": "r²SCAN", "starting_structure": "a calculated one from the Alexandria database"}, "ground_state": {"method": "r²SCAN", "program": "our DFT code", "energy_above_hull_meV_per_atom": 19, "magnetic_order": "ferromagnetic"}, "run_times": {"this_property": ["Our DFT code, r²SCAN single point with Bader charges (20 atoms, 1,024 k-points, spin-polarised): 6.6 min on 16 vCPUs (Intel Xeon)."]}}